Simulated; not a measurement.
{"conductor": "WSi2 (C11b)", "space_group": "I4/mmm (139)", "shape": "a free-standing wire along [001]", "atoms_in_the_bare_cut's_repeat": "W25Si50", "nominal_diameter_nm_at_r²SCAN's_lattice": 1.28, "series": ["The wires of WSi2 (C11b) along [001]", "Conductors' bare wires of about 1.25 nm in diameter"], "about": "The ballistic conductance counts the channels that are open along the current, with the atoms at rest. It's the most that this perfect periodic structure could pass, with ideal contacts, and isn't a resistivity: a real line conducts far less once it's longer than a mean free path, and roughness can scatter its surface's states most.", "method": "Plane-wave PAW DFT in VASP, in r²SCAN, PBEsol and RPBE, at 450 eV, with the datasets Si and W_sv, about 11 Å of vacuum and no dipole correction. The structure is r²SCAN's, and in PBEsol and RPBE it's scaled evenly to that method's own bulk volume, without being relaxed again. The self-consistent run, which gives the work function, has a Gaussian smearing of 0.06 eV, and k-points that span 60 Å or more. In its fixed potential we took the bands and their slopes at 33 k-points in r²SCAN, on a mesh that is 3 times as fine near the Fermi level. Our own script then continued each level linearly across its cell of that mesh, found the chemical potential at 300 K, and averaged the number of open channels over the electrons' energies. The bulk's values are calculated likewise, along the same direction. The nominal diameter and cross-section are those of a cylinder that holds the conductor's atoms at the bulk's mean volume for an atom. The excess energy is at 0 K, over as much of the bulk crystal as its atoms make. 1 fΩ m² is 10⁻¹⁵ Ω m², and one quantum is 77.5 µS.", "structure_found_by": "Of the round cuts of about this diameter through the crystal, we took the one that breaks the fewest bonds for its girth and keeps near the formula, by a count of bonds and not by DFT. It keeps r²SCAN's bulk lattice along its axis, in the shortest repeat. PBEsol relaxed all its atoms, both as cut and from a shaken start with no symmetry. The shaken one ended no lower, to within 18 meV, so r²SCAN then relaxed the other. Longer repeats and other packings weren't searched, so it needn't be the lowest form, and a real wire might reconstruct or break up. r²SCAN's relaxation has 0.1 eV of smearing, and k-points that span 40 Å or more. With those it also tried a start with parallel moments and one with mixed signs. No moment of 0.1 μB stayed that lowers the cell by 3 meV, so the final runs start with no spin.", "tests": "Our sums gave free electrons' exact conductance within 1% in one, two and three dimensions, but they can miscount at a node or a small gap, usually upwards, unless the mesh there is very fine. Several metals' bulk conductances are within about 1% of those that a second code, our DFT code, gave by another method, and CoSi's and CuAl2's within 3%. A finer mesh moved most tested bulks' by at most about 1%. In six wires, of Cu, Ru, Mo, NiAl, CoSi and NbAs, a cutoff of 600 eV, 5 Å more vacuum or denser k-points in the self-consistent run moved r²SCAN's conductance by at most 1.3%, its excess energy by 0.2% and its work function by 0.09 eV (2%). Two other settings matter more. ", "lab_check": "The conductance hasn't been checked against measurements. The work functions missed our check, on 24 clean faces of ten elements, in films of 1.5 nm or more, against Derry, Kern and Worth's recommended values (as arXiv:1902.07811 quotes them). On average r²SCAN's were 0.28 eV (5.9%) off, PBEsol's 0.20 eV (4.2%) and RPBE's 0.41 eV (8.7%), mostly too low, where our mark was 5%. Their changes between faces were 38 to 43% off, against a mark of 35%, though about 89% had the right sign.", "results": {"r²SCAN": {"ballistic_conductance_along": {"[001]": {"in_quanta_of_2e2_over_h": 8.89, "per_area_of_the_cross_section_per_fOhm_m2": 0.533, "the_bulk's_per_fOhm_m2": 0.135, "over_the_bulk's": 3.95, "quanta_with_the_chemical_potential_shifted_by_eV": {"-0.2": 11.4, "-0.1": 11.6, "+0.1": 7.93, "+0.2": 7.16}, "conductivity_over_the_bulk's_if_all_states_had_one_lifetime": 2.2}}, "density_of_states_at_the_chemical_potential_per_eV_and_atom_of_the_conductor": 0.365, "the_bulk's_density_of_states": 0.0638, "work_function_eV": 4.43, "excess_energy_eV_per_atom": 0.668, "excess_energy_per_nominal_surface_J_m2": 2.55}, "PBEsol": {"lengths_scaled_by": 0.9988, "ballistic_conductance_along": {"[001]": {"in_quanta_of_2e2_over_h": 10.0, "per_area_of_the_cross_section_per_fOhm_m2": 0.601, "the_bulk's_per_fOhm_m2": 0.151, "over_the_bulk's": 3.99, "quanta_with_the_chemical_potential_shifted_by_eV": {"-0.2": 11.1, "-0.1": 12.0, "+0.1": 8.0, "+0.2": 7.5}, "conductivity_over_the_bulk's_if_all_states_had_one_lifetime": 2.15}}, "density_of_states_at_the_chemical_potential_per_eV_and_atom_of_the_conductor": 0.44, "the_bulk's_density_of_states": 0.073, "work_function_eV": 4.48, "excess_energy_eV_per_atom": 0.707, "excess_energy_per_nominal_surface_J_m2": 2.71}, "RPBE": {"lengths_scaled_by": 1.0097, "ballistic_conductance_along": {"[001]": {"in_quanta_of_2e2_over_h": 9.73, "per_area_of_the_cross_section_per_fOhm_m2": 0.573, "the_bulk's_per_fOhm_m2": 0.142, "over_the_bulk's": 4.02, "quanta_with_the_chemical_potential_shifted_by_eV": {"-0.2": 10.9, "-0.1": 11.8, "+0.1": 8.5, "+0.2": 7.2}, "conductivity_over_the_bulk's_if_all_states_had_one_lifetime": 2.07}}, "density_of_states_at_the_chemical_potential_per_eV_and_atom_of_the_conductor": 0.483, "the_bulk's_density_of_states": 0.0739, "work_function_eV": 4.32, "excess_energy_eV_per_atom": 0.592, "excess_energy_per_nominal_surface_J_m2": 2.22}}, "agreement_on_the_conductance_per_area": {"[001]": {"range_across_methods_as_percent_of_their_mean": 12, "it_is": "above the bulk's in every method"}}, "inside_the_wire": {"about": "In r²SCAN. The shares of the conductance along [001] weigh each state by its projections on the atoms' spheres, which favour d orbitals.", "a_bond_joins_atoms_of_the_ideal_cut_within_A": 3.13, "percent_of_the_bulk's_bonds_lost": 16, "mean_change_in_a_bond's_length_percent": -0.9, "widest_distance_across_between_nuclei_A": 12.7, "percent_of_atoms_that_lost_a_bond": 64, "percent_of_the_conductance_on_those": 75}, "structure_in_r²SCAN": {"repeat_A": [[7.8023, 0.0, 0.0]], "currents'_directions": {"[001]": [1.0, 0.0, 0.0]}, "atoms_A": [["W", 0.0, 5.975, 10.349], ["Si", 2.576, 5.975, 10.349], ["Si", 5.227, 5.975, 10.349], ["W", 3.901, 7.548, 11.922], ["W", 3.901, 4.402, 11.922], ["W", 3.901, 7.548, 8.776], ["W", 3.901, 4.402, 8.776], ["Si", 6.49, 7.578, 11.952], ["Si", 6.49, 4.372, 11.952], ["Si", 6.49, 7.578, 8.746], ["Si", 6.49, 4.372, 8.746], ["Si", 1.313, 7.578, 11.952], ["Si", 1.313, 4.372, 11.952], ["Si", 1.313, 7.578, 8.746], ["Si", 1.313, 4.372, 8.746], ["W", 0.0, 5.975, 13.464], ["W", 0.0, 5.975, 7.234], ["Si", 2.597, 5.975, 13.546], ["Si", 2.597, 5.975, 7.152], ["Si", 5.205, 5.975, 13.546], ["Si", 5.205, 5.975, 7.152], ["W", 0.0, 9.09, 10.349], ["W", 0.0, 2.86, 10.349], ["Si", 2.597, 9.172, 10.349], ["Si", 2.597, 2.778, 10.349], ["Si", 5.205, 9.172, 10.349], ["Si", 5.205, 2.778, 10.349], ["W", 0.0, 9.082, 13.456], ["W", 0.0, 2.868, 13.456], ["W", 0.0, 9.082, 7.242], ["W", 0.0, 2.868, 7.242], ["Si", 2.637, 9.18, 13.554], ["Si", 2.637, 2.77, 13.554], ["Si", 2.637, 9.18, 7.144], ["Si", 2.637, 2.77, 7.144], ["Si", 5.165, 9.18, 13.554], ["Si", 5.165, 2.77, 13.554], ["Si", 5.165, 9.18, 7.144], ["Si", 5.165, 2.77, 7.144], ["W", 3.901, 7.487, 15.055], ["W", 3.901, 4.463, 15.055], ["W", 3.901, 7.487, 5.643], ["W", 3.901, 4.463, 5.643], ["Si", 6.538, 7.559, 15.123], ["Si", 6.538, 4.391, 15.123], ["Si", 6.538, 7.559, 5.575], ["Si", 6.538, 4.391, 5.575], ["Si", 1.264, 7.559, 15.123], ["Si", 1.264, 4.391, 15.123], ["Si", 1.264, 7.559, 5.575], ["Si", 1.264, 4.391, 5.575], ["W", 3.901, 10.681, 11.861], ["W", 3.901, 10.681, 8.837], ["W", 3.901, 1.269, 11.861], ["W", 3.901, 1.269, 8.837], ["Si", 6.538, 10.75, 11.933], ["Si", 6.538, 10.75, 8.765], ["Si", 6.538, 1.2, 11.933], ["Si", 6.538, 1.2, 8.765], ["Si", 1.264, 10.75, 11.933], ["Si", 1.264, 10.75, 8.765], ["Si", 1.264, 1.2, 11.933], ["Si", 1.264, 1.2, 8.765], ["W", 0.0, 5.975, 16.579], ["W", 0.0, 5.975, 4.119], ["Si", 2.59, 5.975, 16.704], ["Si", 2.59, 5.975, 3.994], ["Si", 5.212, 5.975, 16.704], ["Si", 5.212, 5.975, 3.994], ["W", 0.0, 12.205, 10.349], ["W", 0.0, -0.255, 10.349], ["Si", 2.59, 12.33, 10.349], ["Si", 2.59, -0.38, 10.349], ["Si", 5.212, 12.33, 10.349], ["Si", 5.212, -0.38, 10.349]]}, "run_times": ["r²SCAN relaxation of a bulk crystal, in VASP, 2 runs (3 atoms): 59 to 133 s each on 16 vCPUs (AMD EPYC, Intel Xeon).", "r²SCAN bands of a bulk crystal, in VASP (3 atoms): 1,541 s on 32 vCPUs (Intel Xeon).", "PBEsol relaxation of a bulk crystal, in VASP, 2 runs (3 atoms): 16 to 63 s each on 16 vCPUs (AMD EPYC, Intel Xeon).", "PBEsol bands of a bulk crystal, in VASP (3 atoms): 377 s on 32 vCPUs (Intel Xeon).", "RPBE relaxation of a bulk crystal, in VASP, 2 runs (3 atoms): 25 to 100 s each on 16 vCPUs (AMD EPYC, Intel Xeon).", "RPBE bands of a bulk crystal, in VASP (3 atoms): 729 s on 32 vCPUs (AMD EPYC).", "PBEsol relaxation of a wire, in VASP, 2 runs (75 atoms): 2,657 to 6,637 s each on 32 vCPUs (AMD EPYC, Intel Xeon).", "r²SCAN relaxation of a wire, in VASP (75 atoms): 1,845 s on 32 vCPUs (AMD EPYC).", "r²SCAN single point of a wire, in VASP, 2 runs (75 atoms): 2,818 to 3,639 s each on 32 vCPUs (AMD EPYC, Intel Xeon).", "r²SCAN bands of a wire, in VASP (75 atoms): 11,039 s on 32 vCPUs (AMD EPYC).", "r²SCAN single point of a bulk crystal, in VASP (3 atoms): 63 s on 16 vCPUs (Intel Xeon).", "PBEsol bands of a wire, in VASP (75 atoms): 7,964 s on 32 vCPUs (AMD EPYC).", "PBEsol single point of a bulk crystal, in VASP (3 atoms): 42 s on 16 vCPUs (AMD EPYC).", "RPBE bands of a wire, in VASP (75 atoms): 9,605 s on 32 vCPUs (AMD EPYC).", "RPBE single point of a bulk crystal, in VASP (3 atoms): 42 s on 16 vCPUs (Intel Xeon)."]}